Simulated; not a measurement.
{"formula": "Ca2Zn4Ga3Al", "space_group": "P-4m2", "property": "plasma frequency and Fermi velocity", "method": {"name": "r²SCAN", "program": "The DFT code and BoltzTraP2 26.3.1", "known_error": "In our tests on 28 metals, its plasma frequencies missed the measured ones by 13% in the median and were mostly too high, most of all in the magnets Fe and FeSn, at 1.7 and 2.6 times the measured."}, "notes": ["BoltzTraP2 interpolated the bands from 1768 irreducible k-points. The sums over the Fermi surface are at 300 K, without spin–orbit coupling. The plasma frequency is Drude's, unscreened. All electrons are taken to have one mean free path λ, which isn't calculated. Correlations that make electrons heavier are left out."], "structure": {"cell": {"a": 4.127, "c": 11.018}, "sites": [["Ca", "2g", 0, 0.5, 0.2455], ["Zn", "1a", 0, 0, 0], ["Zn", "1b", 0.5, 0.5, 0], ["Zn", "2g", 0, 0.5, 0.6406], ["Ga", "1c", 0.5, 0.5, 0.5], ["Ga", "2g", 0, 0.5, 0.8641], ["Al", "1d", 0, 0, 0.5]], "relaxed_in": "r²SCAN", "starting_structure": "a calculated one from the Alexandria database"}, "values": {"plasma_frequency_eV": 5.99, "rms_fermi_velocity_1e5_m_per_s": 8.77, "resistivity_times_mean_free_path_1e-16_ohm_m2": 12.4, "lowest_plasma_frequency_eV": 5.54, "highest_plasma_frequency_eV": 6.2, "resistivity_times_mean_free_path_along_best_axis_1e-16_ohm_m2": 11.5, "resistivity_times_mean_free_path_along_worst_axis_1e-16_ohm_m2": 14.7}, "ground_state": {"method": "r²SCAN", "program": "dft", "energy_above_hull_meV_per_atom": 15, "magnetic_order": "none"}, "notes_on_the_results": {"notes": ["The plasma frequency is 6.20 eV in the ab plane and 5.54 along c, with a root mean square of 5.99. On their own k-mesh, these sums have 0.34 states per eV and atom at the Fermi level.", "The resistivity times λ is 11.5 × 10⁻¹⁶ Ω m² in the ab plane and 14.7 along c, with a harmonic mean of 12.4."]}, "run_times": {"this_property": ["r²SCAN single point with band energies (10 atoms, 256 k-points, bands at 50 k-points): 24 s on 4 vCPUs (AMD EPYC).", "r²SCAN single point with band energies, 8 runs (10 atoms, 256 k-points): from 12 s (bands at 115 k-points) to 46 s (bands at 1,768 k-points) on 16 vCPUs (AMD EPYC), summing to 3.3 min.", "BoltzTraP2, band interpolation and Boltzmann transport, 5 runs (10 atoms, 6 bands): from 10 s (50 irreducible k-points) to 34 s (1,768 irreducible k-points) on 4 vCPUs (AMD EPYC), summing to 81 s.", "Together these used 60 vCPU-minutes."]}}